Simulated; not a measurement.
{"formula": "Na3As", "space_group": "P6_3/mmc", "property": "point defect", "of": {"defect": "S on As's site"}, "method": {"name": "r²SCAN supercell at one k-point, searched from several starting structures in PBEsol, corrected for its size, and set against HSE06's band edges", "program": "VASP 6.6.1, with our DFT code for the band edges and the permittivity, and pydefect 0.10.1 for the correction"}, "notes": ["Charges from +1 to −1 were calculated, in a supercell of 48 atoms whose images lie 10.1 Å apart. There, at one mean-value k-point, away from Γ, VASP relaxed ten defect structures with PBEsol, and then, with r²SCAN, the best at each charge that the defect held. A relaxation stops, often at its first step in the second functional, once it is predicted to gain under 4 meV more in the first or 8 meV in the second, and that gain is counted. One that runs out of steps may have up to 50 meV left. The size correction (after Kumagai and Oba) uses a static permittivity of 12.2 to 13.4 by axis.", "Aligned by the mean electrostatic potential, HSE06's valence-band top lies 0.23 eV below r²SCAN's, and its conduction-band bottom 0.18 eV below r²SCAN's, whose gap is 0.69 eV with the supercell's settings. Unless it is said below, a deep level stays put while those edges move, so its depth changes by that edge's shift.", "Only the nearest neighbours are listed, so longer bonds may be left out."], "caution": "Some of these results are doubtful; see the notes after them.", "values": {"host_band_gap_eV": 0.74, "stable_charges": [1, 0], "further_charges_may_be_stable": true, "transition_levels": [{"charges": "+1/0", "above_valence_band_eV": 0.73, "below_conduction_band_eV": 0.01, "kind": "shallow donor"}], "formation_energy_with_fermi_level_at_valence_band_top_eV": {"+1": -0.53, "0": 0.2}, "formation_energy_with_fermi_level_in_mid_gap_eV": -0.16, "growth_for_these_energies": {"favours_the_defect": "most", "chemical_potentials_from_elements_at_0_K_eV": {"S": -3.82, "As": -2.21}, "in_equilibrium_with": ["elemental Na", "solid Na₂S from the Materials Project"]}}, "structure": {"cell": {"a": 5.04, "c": 8.976}, "sites": [["Na", "2b", 0, 0, 0.25], ["Na", "4f", "1/3", "2/3", 0.5808], ["As", "2c", "1/3", "2/3", 0.25]], "relaxed_in": "r²SCAN", "starting_structure": "a calculated one from the Materials Project"}, "ground_state": {"method": "r²SCAN", "program": "our DFT code", "energy_above_hull_meV_per_atom": 0, "magnetic_order": "none"}, "notes_on_the_results": {"notes": ["The level (+1/0) is shallow: no deeper state of its electron was found by a search that began in PBEsol, and a hydrogen-like model with a calculated band mass of 0.12 free-electron masses binds it by under 0.01 eV.", "At a charge of +1, it has 11 Na at 2.82 to 3.48 Å, where As had 11 Na at 2.91 to 3.28 Å.", "At a charge of −1 the extra electrons spread widely from each of the search's usual starting structures that settled in PBEsol, whose conduction band lies too low. So four distorted starting structures were relaxed again at a k-point where that band lies 0.32 eV higher. None gave a settled structure with those electrons localised in the gap. A DX centre isn't ruled out.", "With the Fermi level at the valence-band top, the formation energy is 3.02 eV at a charge of −1. By these runs that charge is never stable, and in a larger cell the defect may not keep it.", "With the Fermi level less than 0.53 eV above the valence-band top its energy is below zero, so it would form until it had pushed the Fermi level back.", "The remaining notes are on the crystal's structure and ground state.", "At its size, the gap in r²SCAN is typically 20 to 40% too narrow, by our tests, and can be under half the real one."], "on_the_method": {"known_error": "Twenty donors' levels were 0.15 eV from measured ones on average, but the seven deeper than 0.1 eV were 0.4 off and the worst 1.4; formation energies were 0.5 eV off for Schottky and Frenkel pairs, nearly all in halides, and a like calculation of neutral oxygen vacancies was 0.8 eV off."}}, "run_times": {"this_property": ["Our DFT code, r²SCAN single point (8 atoms, 75 k-points): 5 s on 4 vCPUs (Intel Xeon).", "Our DFT code, HSE06 single point with band energies (8 atoms, 81 k-points, bands at 1 k-point): 29 s on 16 vCPUs (Intel Xeon).", "Our DFT code, r²SCAN single point with band energies (8 atoms, 144 k-points, bands at 4 k-points): 8 s on 4 vCPUs (Intel Xeon).", "Our DFT code, r²SCAN DFPT Γ-point phonons, permittivity and Born charges with their ground state (8 atoms, 320 k-points, further k-points of its own for the field's response): 54 s on 16 vCPUs (Intel Xeon).", "pydefect, finite-size charge corrections, 10 runs: 2 to 3 s each on 4 vCPUs (AMD EPYC), summing to 23 s.", "Its runs, timed or not, include those on the perfect crystal, and any on an element, but not those behind its hull of competing phases."]}}